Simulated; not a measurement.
{"formula": "Cs2AuI4", "space_group": "P4/mmm", "property": "magnetic ground state among collinear orders", "method": {"name": "r²SCAN+rVV10", "program": "dft", "known_error": "On insulators without a U in our tests, it told rightly whether a magnet has a net moment or is an antiferromagnet in 124 of 135, missed measured ordered moments by 0.4 μB on average, and gave an order to 9 of 22 that really have none. Its competing phases and elements may have used any of our builds. Put on one zero, their energies agreed within 0.13 meV per atom in nine of ten, but about one magnetic run in fifty ended in another state."}, "notes": ["The moments are spins alone, and a site's is that within a sphere whose radius is about 0.4 of its atom's shortest bond.", "The values with spin–orbit coupling rest on a further run, with no atom moved and the spins started along c. All the others leave it out."], "caution": "Some of these results are doubtful; see the notes after them.", "values": {"magnetic_order": "antiferromagnetic", "kind_of_order_is_decided_in_this_method": true, "net_moment_μB_per_formula_unit": 0.0, "site_moments_μB": {"Au": [0.23, -0.23], "I": [0.08, -0.08]}, "with_spin_orbit": {"sizes_of_spin_moments_μB": {"Au": 0.23}}, "without_it_on_the_same_k_points": {"sizes_of_spin_moments_μB": {"Au": 0.23}}, "list_of_orders": [{"order": "the ground state's order (spins opposed in none of the Au–Au pairs at 5.08 Å and all at 8.21 Å)", "energy_meV_per_magnetic_atom": -29}, {"order": "spins opposed in all of the Au–Au pairs at 5.08 Å and all at 8.21 Å", "energy_meV_per_magnetic_atom": -19.3}, {"order": "parallel spins (0.1 μB on Au)", "energy_meV_per_magnetic_atom": 0}]}, "structure": {"cell": {"a": 8.254, "c": 5.054}, "sites": [["Cs", "2e", 0, 0.5, 0.5], ["Au", "1a", 0, 0, 0], ["I", "4j", 0.2372, 0.2372, 0]], "relaxed_in": "r²SCAN+rVV10", "starting_structure": "a calculated one from the Alexandria database"}, "ground_state": {"method": "r²SCAN+rVV10", "program": "dft", "energy_above_hull_meV_per_atom": 85}, "notes_on_the_results": {"notes": ["By their coarse meshes of k-points, the list's energies can be several meV off.", "Spins are parallel out to 5.05 Å, and opposed in all of the Au–Au pairs at 8.25 Å and in all at 9.68 Å. The spins form alternating (110) layers, 5.8 Å apart.", "This is the lowest state found from seven collinear starts. The list's distances and energies, per Au, are from rougher runs with fewer k-points, on the structure relaxed from parallel spins. With the two compared states relaxed and with the full k-points, this state lies 29 meV per Au below the state without moments. In the list, the state at 0 is a metal.", "In r²SCAN+rVV10, a gap as narrow as this crystal's is often half the real one, or less."]}}